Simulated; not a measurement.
{"formula": "ZrNb2Sb", "space_group": "Cmcm", "property": "Bader charges", "method": {"name": "r²SCAN, with Bader's analysis of the density", "program": "our DFT code", "known_error": "In our tests on over 100 crystals, our DFT code's and VASP's mean charges of an element differed by 0.01 e in the median, and by about 0.3 e at most, in perchlorates, where our DFT code's match a calculation with all the electrons."}, "notes": ["A Bader charge is not an oxidation state: in a salt it's usually smaller, and in an alloy it also counts how the atoms share the space.", "Our own script averages the atoms' charges, and gives any maximum of the density on a bond between two like atoms of a non-metal or metalloid to those atoms.", "Electrons between the atoms, as in an electride, count as an atom's unless the density has a maximum there.", "The values leave out spin–orbit coupling."], "structure": {"cell": {"a": 4.375, "b": 20.443, "c": 3.642}, "sites": [["Zr", "4c", 0, 0.1945, 0.25], ["Nb", "4c", 0, 0.5554, 0.25], ["Nb", "4c", 0, 0.9406, 0.25], ["Sb", "4c", 0, 0.3387, 0.25]], "relaxed_in": "r²SCAN", "starting_structure": "a calculated one from the Alexandria database"}, "values": {"mean_charges_e": {"Zr": 1.22, "Nb": 0.19, "Sb": -1.61}, "mean_basin_volumes_Å3": {"Zr": 17.0, "Nb": 18.1, "Sb": 28.1}}, "ground_state": {"method": "r²SCAN", "program": "our DFT code", "energy_above_hull_meV_per_atom": 24, "magnetic_order": "none"}, "notes_on_the_results": {"notes": ["The remaining notes are on the crystal's structure and ground state.", "Another structure of this formula, one built by analogy with a form of ZrTi₂Sb, in space group Cmcm too, with much the same sites, lies 19 meV per atom below the crystal."]}, "run_times": {"this_property": ["Our DFT code, r²SCAN single point with Bader charges (8 atoms, 560 k-points): 33 s on 4 vCPUs (AMD EPYC)."]}}